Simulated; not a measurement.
{"formula": "Bi12MnO20", "space_group": "C2", "property": "orbital make-up of the electronic states", "method": {"name": "r²SCAN+U (U = 1.7 eV on Mn), with Löwdin's projections of the states", "program": "our DFT code", "known_error": "In our tests on eleven compounds of Cr to Ni, VASP's U, which acts on other orbitals than our DFT code's, gave the d states 1 to 9 points more of the valence edge, in one made the lowest empty state another band's, and moved the d states' centre up by up to 0.4 eV and the anion's p down by up to 0.6 in the five where those were compared, while another choice of orbitals often changes a share by 10 to 60% of itself."}, "notes": ["Our DFT code projects the states on free atoms' orbitals, made orthogonal by Löwdin's method, and our own script averages over energy, so counts and shares are approximate.", "A shell's centre is the mean energy of the middle 80% of its filled states, over all its element's atoms, and its marks are the means around their 10% and 90% points. Its count includes its share of the bonds, so a formally empty shell has one too.", "What a shell has below the lowest energy that is counted, as in the 2s bands of N, O and F, is left out, so its count can be short.", "Energies are from the valence-band top, and states are counted down to −12 eV, or −17 for Bi 6s. A shell may have gaps between its marks, so its centre is a mean and needn't be a level. Weight in a distant band can pull a mark far out, and the centre too.", "The U lowers the filled states of the shell that it acts on and raises the empty ones, so these figures depend on its size.", "The shares of the highest filled and the lowest empty state are means over any states that are degenerate with them. Those within 0.3 eV can differ, since a flatter band nearby can outweigh that state.", "The rest of the states lies in shells that aren't named, such as most elements' outer s, or in no orbital, as between the atoms. Most metals' empty p shells aren't projected on, so their neighbours' counts and shares take in part of that weight.", "These states are calculated without spin–orbit coupling, which would split Bi 6p.", "The remaining notes are on the crystal's structure and ground state.", "In our tests on oxides, the gap in r²SCAN with a U missed measured ones by 0.5 eV on average, and was about as often too wide as too narrow.", "r²SCAN+U can choose the wrong magnetic order, or give one to a crystal that really has none."], "caution": "The crystal's structure or ground state is in some doubt; see the notes after the results.", "structure": {"cell": {"a": 14.441, "b": 10.194, "c": 10.191, "beta": 134.83}, "sites": [["Bi", "4c", 0.0167, 0, 0.3354], ["Bi", "4c", 0.019, 0.648, 0.7005], ["Bi", "4c", 0.1744, 0.3089, 0.8511], ["Bi", "4c", 0.1761, 0.1439, 0.1942], ["Bi", "4c", 0.1786, 0.5048, 0.1616], ["Bi", "4c", 0.1881, 0.343, 0.5124], ["Mn", "2a", 0, 0.8256, 0], ["O", "4c", 0.0092, 0.4593, 0.258], ["O", "4c", 0.014, 0.1892, 0.7645], ["O", "4c", 0.0999, 0.9261, 0.0028], ["O", "4c", 0.1093, 0.7437, 0.2239], ["O", "4c", 0.1312, 0.071, 0.6204], ["O", "4c", 0.1351, 0.5761, 0.6473], ["O", "4c", 0.1955, 0.6336, 0.002], ["O", "4c", 0.197, 0.0244, 0.3955], ["O", "4c", 0.2463, 0.3166, 0.3765], ["O", "4c", 0.2457, 0.3399, 0.1115]], "relaxed_in": "r²SCAN+U (U = 1.7 eV on Mn)", "starting_structure": "a measured one from the Crystallography Open Database"}, "values": {"filled_shells": {"Bi 6s": {"electrons_per_atom": 1.7, "centre_eV": -9.11, "lower_mark_eV": -11.0, "upper_mark_eV": -2.0}, "Bi 6p": {"electrons_per_atom": 1.4, "centre_eV": -4.32, "lower_mark_eV": -6.0, "upper_mark_eV": -2.1}, "Mn 3d": {"electrons_per_atom": 4.9, "centre_eV": -4.08, "lower_mark_eV": -5.9, "upper_mark_eV": -0.7}, "O 2p": {"electrons_per_atom": 5.0, "centre_eV": -3.34, "lower_mark_eV": -6.3, "upper_mark_eV": -1.6}}, "shares_within_0.3_eV_of_the_valence_band_top_percent": {"O 2p": 57, "Mn 3d": 33, "Bi 6p": 5, "Bi 6s": 2, "the rest": 3}, "shares_within_0.3_eV_of_the_conduction_band_bottom_percent": {"Mn 3d": 48, "O 2p": 39, "Bi 6p": 7, "Bi 6s": 1, "the rest": 6}, "shares_of_the_highest_filled_state_percent": {"O 2p": 59, "Mn 3d": 32, "Bi 6p": 4, "Bi 6s": 2, "the rest": 3}, "shares_of_the_lowest_empty_state_percent": {"Mn 3d": 48, "O 2p": 38, "Bi 6p": 7, "the rest": 6}, "other_spins_edge_below_the_valence_band_top_eV": 0.91, "other_spins_edge_above_the_conduction_band_bottom_eV": 0.62, "top_and_bottom_have_opposite_spins": false}, "ground_state": {"method": "r²SCAN+U", "program": "our DFT code", "energy_above_hull_meV_per_atom": 23, "magnetic_order": "ferromagnetic", "kind_of_order_is_decided_in_this_method": false}, "notes_on_the_results": {"notes": ["The remaining notes are on the crystal's structure and ground state.", "An atom of Mn has a shortest bond of 1.75 Å, against 1.91 in the starting structure. So it may have ended in a lower spin state than the real crystal's, and then the structure, moments and gap aren't the real one's.", "The crystal's relaxation began in space group I23 with 33 atoms in the primitive cell, and didn't keep that symmetry.", "The magnetic order is undecided, since the lowest states are too close to rank with confidence. The spins lie 8.8 Å or more apart and hardly couple, so they would be paramagnetic at all but the lowest temperatures.", "The gap depends on the order: in r²SCAN+U and on the same k-points, another state, with opposed spins and no net moment, has a gap that is 0.06 eV wider."]}, "run_times": {"this_property": ["Our DFT code, r²SCAN+U single point with density of states (33 atoms, 4×4×4 k-mesh, 8×8×8 k-mesh for the density of states, spin-polarised): 14 min on 16 vCPUs (AMD EPYC)."]}}